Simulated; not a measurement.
{"material": "amorphous SiO₂/largely crystalline HfO₂ with an oxide layer of Lu", "family": "dipole layers between amorphous silica and largely crystalline hafnia", "design": {"dopant": "Lu", "codopant": null, "share": 50}, "added_cations_1e14_per_cm2": {"Lu": 7.26}, "method": "Learned potentials made this structure. NEP89 quenched the two films, and PET-MAD relaxed them, and then, with every mass set to 25 u, melted the middle of the stack at 5000 K, held it at 3200 K for 4.5 ps, cooled it to 1400 K in 9 ps and then to 100 K, and relaxed it. r²SCAN at 500 eV (PAW, Γ point, dipole correction) then relaxed it for up to 12 steps, towards 0.12 eV/Å. Atoms tagged 0 stayed where the potentials put them, and those tagged 2 moved as one body. The undoped stacks' and crystalline oxides' values were calculated beforehand in the DFT code, with the same PAW files. A threshold shift is the vacuum step of a blank, which is the same stack with a layer of HfO₂, less this stack's.", "check_against_measurements": "This method missed its check: for six elements, differences between mean shifts were 0.32 V off, where 0.25 was allowed and predicting no change gives 0.44. That supports a large change's direction, and not its size. The other quantities are unchecked. No measured shift was compared for Lu.", "limits": "There is no silicon channel, gate metal or fixed charge, and the layer was put at the interface by hand. The potentials have no explicit long-range electrostatics. PET-MAD's energies favour large dipoles more than r²SCAN's do, so it probably exaggerates differences between layers. The slab's free faces can set its gap. The melt's height is fixed by an assumed volume for each oxide, which the added thickness mostly repeats.", "note": "This is one small glass. Its step scatters from glass to glass by 0.6 to 1.2 V, depending on the layer, so only the mean of many is a prediction. A state's shares are as the DFT code divides it among the atoms, and another division would give other shares.", "zero_of_the_shifts": "The blank only adds HfO₂ to HfO₂, which should shift nothing, yet its vacuum step lies 0.26 ± 0.05 V from that of the stack with no layer, for an unknown cause. So the zero of these shifts is unsure by about that much, and those from the blank were mostly more negative than the measured ones. This layer's mean shift is negative from the blank and positive from the stack with no layer, so the calculation doesn't show which way it moves a threshold.", "threshold_shift_of_all_cells_V": {"mean": -0.252, "standard_error": 0.076, "cells": 128, "mean_from_the_stack_with_no_layer": 0.013}, "r2SCAN": {"vacuum_step_hafnia_less_silica_eV": 0.057, "slab_gap_eV": 3.591, "highest_filled_state_shares": {"Si": 0.0, "O": 0.94, "Hf": 0.06, "Lu": 0.0}, "lowest_empty_state_shares": {"Si": 0.1, "O": 0.63, "Hf": 0.13, "Lu": 0.14}, "threshold_shift_V": -2.139, "largest_force_left_eV_per_angstrom": 0.048, "dopants": {"Lu": {"effective_coordination_number": 4.99, "oxygen_bond_angstrom": 2.188, "share_of_its_oxygens_on_Si": 0.53, "share_of_its_oxygens_on_Hf": 0.63}}, "Si_O_Si_bridges": 40, "oxygens_on_one_Si": 16, "O_O_bonds": 0}, "structure_from_the_learned_potentials": {"cell_angstrom": [10.5, 10.5, 29.0], "elements": "Si Si Si O O Si O Si O O O O O Si O Si O Si O O O Si O O Si O O O O O Si Si Si O Si Si O Si O O O O Si O Si O O O O O Si Si O O O Si Si O O O Si O O Si O O O O O O O O Hf O O O Hf O O O O O O O O O O O Hf Hf O O O O Hf O Hf Hf Hf Hf Hf O O O O Hf O Hf O Hf Hf O O O O Hf O O Hf O Hf Hf Hf O O Hf Hf O Hf Hf O O O O Hf O O O O O O O O O O Lu O O O Lu O Lu Lu O Lu Lu Lu O O O O Lu O O", "tags": "10000010011110101010001000001111110011000001101000111111111011110110100012221221221222211111122111212121121212221121112221122111221221211122122111111111111111111111", "positions_angstrom": [[0.524, 8.553, 14.45], [4.351, 6.326, 8.768], [2.448, 8.462, 7.919], [2.838, 4.144, 6.079], [7.627, 9.33, 5.221], [5.653, 1.527, 7.668], [5.033, 0.943, 9.036], [7.677, 0.293, 5.916], [6.146, 0.677, 6.349], [0.818, 1.548, 11.983], [4.24, 7.246, 12.739], [3.871, 6.253, 10.299], [7.65, 2.774, 17.935], [7.079, 5.138, 6.022], [7.174, 9.428, 10.49], [1.261, 4.443, 6.329], [1.465, 3.549, 10.435], [0.442, 7.311, 6.27], [4.492, 9.713, 10.788], [1.574, 8.473, 6.536], [0.241, 3.421, 5.528], [9.214, 2.897, 5.844], [10.098, 3.618, 16.738], [8.537, 1.519, 5.185], [8.112, 7.9, 5.851], [5.745, 7.101, 8.61], [7.882, 7.853, 7.472], [10.353, 6.924, 7.721], [9.498, 4.12, 9.81], [9.151, 10.352, 11.908], [0.119, 7.501, 9.248], [8.74, 9.914, 10.394], [5.445, 7.755, 13.72], [0.526, 6.095, 10.08], [7.291, 6.694, 8.461], [4.309, 4.074, 6.758], [5.078, 8.228, 20.102], [5.96, 9.864, 11.5], [3.362, 9.729, 8.267], [4.557, 2.524, 7.07], [8.149, 4.062, 5.46], [8.451, 0.153, 7.334], [8.473, 1.536, 8.202], [9.57, 8.595, 9.87], [3.781, 0.077, 9.584], [7.405, 5.312, 7.613], [1.466, 8.385, 9.2], [3.285, 7.091, 7.833], [7.002, 2.208, 8.272], [9.685, 7.836, 5.417], [5.215, 8.901, 18.651], [8.337, 4.955, 10.63], [8.013, 6.35, 9.821], [5.189, 4.906, 12.229], [7.218, 3.895, 10.978], [10.376, 0.5, 12.795], [2.103, 2.168, 11.166], [8.951, 0.846, 9.609], [1.627, 10.276, 17.346], [4.376, 4.826, 8.192], [3.968, 5.852, 11.871], [4.69, 7.871, 15.159], [2.558, 1.023, 10.06], [0.532, 4.499, 9.486], [0.984, 4.418, 7.949], [0.681, 9.744, 13.337], [3.402, 2.537, 12.019], [9.368, 2.627, 7.442], [5.012, 7.586, 17.712], [7.318, 6.586, 5.287], [1.026, 5.926, 5.691], [5.529, 4.662, 5.832], [8.057, 9.942, 19.995], [3.834, 6.496, 21.992], [6.321, 1.25, 23.752], [3.834, 9.996, 21.994], [2.94, 1.228, 17.909], [6.363, 6.496, 21.795], [1.116, 6.492, 21.816], [5.058, 5.016, 20.234], [6.32, 4.748, 23.749], [3.522, 1.242, 23.812], [1.991, 8.503, 15.121], [8.761, 8.244, 23.815], [1.076, 4.743, 23.772], [6.321, 8.253, 23.745], [9.09, 2.989, 22.0], [4.404, 5.086, 15.067], [6.242, 1.299, 17.592], [0.834, 9.829, 19.235], [7.25, 0.31, 16.034], [10.209, 4.823, 20.261], [4.552, 2.226, 18.902], [6.363, 10.003, 21.791], [2.373, 6.493, 23.395], [2.634, 3.24, 17.26], [0.68, 6.438, 19.728], [5.742, 6.155, 16.153], [10.208, 1.241, 22.295], [7.966, 2.731, 20.03], [7.614, 9.994, 23.38], [7.692, 7.995, 19.999], [1.118, 9.994, 21.814], [6.512, 2.827, 13.69], [1.847, 8.129, 18.878], [2.372, 2.992, 23.395], [6.63, 6.734, 14.127], [10.205, 4.741, 22.298], [1.527, 4.528, 15.0], [7.614, 6.494, 23.382], [2.372, 9.993, 23.396], [9.09, 9.992, 21.998], [2.206, 5.181, 18.999], [9.716, 8.729, 15.366], [6.365, 2.992, 21.792], [3.995, 4.146, 18.837], [9.368, 9.832, 18.404], [7.715, 4.81, 19.432], [7.613, 2.99, 23.381], [3.521, 8.243, 23.811], [4.952, 4.746, 22.276], [0.159, 2.857, 14.97], [6.526, 6.463, 19.593], [1.118, 2.988, 21.813], [3.836, 2.995, 21.996], [8.461, 4.811, 17.472], [1.322, 4.895, 17.104], [10.233, 5.975, 17.839], [4.951, 8.247, 22.274], [4.953, 1.246, 22.275], [4.188, 10.033, 18.118], [1.077, 8.245, 23.772], [8.76, 4.74, 23.813], [9.643, 4.021, 13.733], [10.206, 8.244, 22.297], [5.316, 4.916, 17.661], [9.356, 1.249, 20.23], [6.64, 9.668, 18.302], [1.077, 1.245, 23.772], [8.763, 1.24, 23.814], [1.971, 0.977, 19.558], [9.091, 6.493, 22.003], [3.52, 4.745, 23.81], [1.833, 1.9, 14.86], [7.414, 4.847, 15.767], [5.546, 2.868, 11.75], [8.832, 5.654, 12.002], [7.483, 6.763, 17.488], [0.55, 7.09, 13.699], [0.348, 5.377, 12.635], [6.277, 0.843, 12.017], [2.74, 6.477, 14.507], [7.348, 0.954, 13.989], [4.705, 1.695, 16.347], [2.852, 8.464, 17.038], [7.492, 4.761, 13.577], [3.539, 3.077, 15.158], [6.045, 9.081, 12.964], [6.828, 1.139, 19.728], [2.467, 6.399, 16.615], [2.528, 5.43, 12.47], [8.306, 8.9, 16.866], [9.529, 1.288, 13.971], [10.292, 8.269, 20.257]]}, "structure_after_r2SCAN": {"cell_angstrom": [10.5, 10.5, 29.0], "elements": "Si Si Si O O Si O Si O O O O O Si O Si O Si O O O Si O O Si O O O O O Si Si Si O Si Si O Si O O O O Si O Si O O O O O Si Si O O O Si Si O O O Si O O Si O O O O O O O O Hf O O O Hf O O O O O O O O O O O Hf Hf O O O O Hf O Hf Hf Hf Hf Hf O O O O Hf O Hf O Hf Hf O O O O Hf O O Hf O Hf Hf Hf O O Hf Hf O Hf Hf O O O O Hf O O O O O O O O O O Lu O O O Lu O Lu Lu O Lu Lu Lu O O O O Lu O O", "tags": "10000010011110101010001000001111110011000001101000111111111011110110100012221221221222211111122111212121121212221121112221122111221221211122122111111111111111111111", "positions_angstrom": [[0.515, 8.66, 14.361], [4.351, 6.326, 8.768], [2.448, 8.462, 7.919], [2.838, 4.144, 6.079], [7.627, 9.33, 5.221], [5.653, 1.527, 7.668], [5.039, 0.931, 9.019], [7.677, 0.293, 5.916], [6.146, 0.677, 6.349], [0.88, 1.649, 11.957], [4.299, 7.34, 12.733], [3.891, 6.293, 10.302], [7.802, 3.072, 17.922], [7.079, 5.138, 6.022], [7.196, 9.489, 10.505], [1.261, 4.443, 6.329], [1.509, 3.597, 10.397], [0.442, 7.311, 6.27], [4.502, 9.762, 10.798], [1.574, 8.473, 6.536], [0.241, 3.421, 5.528], [9.214, 2.897, 5.844], [10.248, 3.836, 16.814], [8.537, 1.519, 5.185], [8.112, 7.9, 5.851], [5.745, 7.101, 8.61], [7.882, 7.853, 7.472], [10.353, 6.924, 7.721], [9.51, 4.092, 9.764], [9.156, 10.491, 11.939], [0.097, 7.517, 9.257], [8.761, 9.968, 10.431], [5.488, 7.89, 13.725], [0.503, 6.106, 10.083], [7.291, 6.694, 8.461], [4.309, 4.074, 6.758], [5.214, 8.569, 20.073], [5.975, 9.963, 11.494], [3.362, 9.729, 8.267], [4.557, 2.524, 7.07], [8.149, 4.062, 5.46], [8.451, 0.153, 7.334], [8.473, 1.536, 8.202], [9.595, 8.644, 9.918], [3.783, 0.091, 9.58], [7.405, 5.312, 7.613], [1.462, 8.376, 9.194], [3.285, 7.091, 7.833], [7.002, 2.208, 8.272], [9.685, 7.836, 5.417], [5.333, 9.196, 18.605], [8.288, 4.911, 10.508], [8.111, 6.394, 9.779], [5.261, 5.004, 12.236], [7.042, 3.956, 10.517], [10.44, 0.621, 12.786], [2.156, 2.227, 11.112], [8.98, 0.871, 9.602], [1.737, 10.498, 17.237], [4.376, 4.826, 8.192], [4.021, 5.933, 11.884], [4.727, 8.07, 15.15], [2.558, 1.052, 10.016], [0.533, 4.517, 9.48], [0.984, 4.418, 7.949], [0.747, 9.83, 13.235], [3.478, 2.604, 11.912], [9.368, 2.627, 7.442], [5.207, 7.829, 17.719], [7.318, 6.586, 5.287], [1.026, 5.926, 5.691], [5.529, 4.662, 5.832], [8.206, 10.283, 19.982], [4.009, 6.844, 21.954], [6.496, 1.598, 23.713], [4.009, 10.343, 21.955], [3.057, 1.454, 17.767], [6.538, 6.844, 21.756], [1.291, 6.84, 21.777], [5.207, 5.338, 20.183], [6.495, 5.095, 23.71], [3.697, 1.59, 23.773], [1.952, 8.585, 15.081], [8.936, 8.592, 23.776], [1.251, 5.09, 23.733], [6.496, 8.6, 23.706], [9.266, 3.337, 21.961], [4.534, 5.3, 14.998], [6.385, 1.62, 17.593], [0.958, 10.113, 19.122], [7.383, 0.57, 16.0], [10.344, 5.152, 20.216], [4.703, 2.42, 18.839], [6.538, 10.351, 21.752], [2.548, 6.841, 23.356], [2.799, 3.504, 17.264], [0.839, 6.762, 19.697], [5.818, 6.357, 16.189], [10.383, 1.589, 22.256], [8.14, 3.062, 20.02], [7.789, 10.342, 23.341], [7.837, 8.338, 19.954], [1.293, 10.342, 21.775], [6.707, 2.955, 13.594], [1.984, 8.391, 18.793], [2.548, 3.34, 23.356], [6.702, 6.914, 14.132], [10.38, 5.089, 22.259], [1.625, 4.694, 15.01], [7.789, 6.842, 23.343], [2.548, 10.341, 23.357], [9.265, 10.34, 21.959], [2.335, 5.429, 19.007], [9.699, 8.922, 15.243], [6.54, 3.34, 21.753], [4.107, 4.347, 18.89], [9.482, 10.141, 18.338], [7.839, 5.121, 19.406], [7.788, 3.338, 23.342], [3.696, 8.591, 23.772], [5.127, 5.094, 22.237], [0.279, 3.024, 15.073], [6.673, 6.803, 19.573], [1.293, 3.335, 21.774], [4.011, 3.342, 21.957], [8.629, 5.109, 17.502], [1.472, 5.128, 17.136], [10.398, 6.273, 17.793], [5.126, 8.595, 22.235], [5.128, 1.593, 22.236], [4.268, 10.244, 18.004], [1.252, 8.592, 23.733], [8.935, 5.088, 23.774], [9.715, 4.197, 13.879], [10.382, 8.591, 22.258], [5.328, 5.086, 17.606], [9.523, 1.57, 20.191], [6.736, 10.014, 18.29], [1.252, 1.593, 23.733], [8.938, 1.588, 23.775], [2.086, 1.26, 19.417], [9.266, 6.841, 21.964], [3.695, 5.093, 23.771], [1.968, 2.068, 15.0], [7.506, 5.073, 15.835], [5.613, 2.988, 11.704], [8.778, 5.45, 11.943], [7.61, 7.017, 17.482], [0.507, 7.198, 13.612], [0.364, 5.443, 12.613], [6.3, 0.952, 11.971], [2.782, 6.608, 14.48], [7.49, 1.06, 13.931], [4.858, 1.947, 16.294], [2.974, 8.678, 16.934], [7.565, 4.9, 13.71], [3.669, 3.319, 15.172], [6.079, 9.208, 12.958], [6.993, 1.481, 19.72], [2.66, 6.577, 16.596], [2.572, 5.518, 12.469], [8.383, 9.179, 16.846], [9.674, 1.436, 13.983], [10.448, 8.601, 20.208]]}, "run_times": ["melt and quench of 2 cells with the learned potential PET-MAD, 64 runs (164 atoms): 2,737 to 4,659 s each on 4 vCPUs (AMD EPYC, Intel Xeon).", "r²SCAN relaxation, 128 runs (164 atoms): 130 to 1,307 s each on 16 vCPUs (AMD EPYC, Intel Xeon).", "HSE06 single point, 4 runs (164 atoms): 473 to 563 s each on 16 vCPUs (AMD EPYC)."]}